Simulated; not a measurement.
{"formula": "K2SnCl6", "space_group": "P2_1/c", "property": "surface energy and band edges", "of": {"face": "(0 1 0)", "termination": "Cl, with Cl at 0.52 Å beneath it as cut"}, "method": {"name": "r²SCAN+rVV10 on a slab, with HSE06 for the band edges that are marked so", "program": "dft", "known_error": "In our tests on ten faces, ionisation energies were on average 0.4 eV off in HSE06 and 0.8 in r²SCAN, and up to 1.1 and 1.7 too low (MgO), and seven faces' affinities 0.3 and 0.4 eV off on average, and up to 0.9 and 1.2; the surface energy is untested."}, "notes": ["The band edges are the crystal's own, and leave out the face's states in the gap.", "The cut isn't flat, but goes round some atoms.", "The cut breaks 14.4 K–Cl (3.21 to 3.86 Å) bonds per nm², for the two new faces together.", "The slab is bare and stoichiometric. A learned potential (PET-OMat) chose its cut and starting positions, from which r²SCAN+rVV10 relaxed it, with its middle held. A reconstruction may have been missed.", "The values leave out spin–orbit coupling.", "The remaining notes are on the crystal's structure and ground state.", "The gap of a halide in r²SCAN+rVV10 is typically 25 to 35% too narrow, by our tests."], "values": {"surface_energy_J_per_m2": 0.2, "ionisation_energy_eV": 7.84, "electron_affinity_eV": 4.57, "ionisation_energy_hse06_eV": 8.45, "electron_affinity_hse06_eV": 4.32, "gap_at_face_eV": 3.08, "filled_surface_states_above_valence_top_eV": 0.19, "tensile_surface_stress_averaged_over_directions_N_per_m": -0.1, "outer_atoms_move_out_from_slab_middle_A": {"Cl": -0.24}}, "structure": {"cell": {"a": 6.971, "b": 7.027, "c": 12.095, "beta": 124.76}, "sites": [["K", "4e", 0.2633, 0.044, 0.7514], ["Sn", "2a", 0, 0, 0], ["Cl", "4e", 0.1887, 0.0006, 0.2431], ["Cl", "4e", 0.2287, 0.7197, 0.0237], ["Cl", "4e", 0.3086, 0.2065, 0.0293]], "relaxed_in": "r²SCAN+rVV10", "starting_structure": "a calculated one from the Materials Project", "slab": {"atoms": 54, "thickness_A": 21.1, "surface_cell": {"a": 6.97, "b": 9.94, "gamma": 90.4}}}, "ground_state": {"method": "r²SCAN+rVV10", "program": "dft", "energy_above_hull_meV_per_atom": 0, "magnetic_order": "none"}, "run_times": {"this_property": ["The learned potential PET-OMat, first guess at the structure, which DFT may not use (18 atoms): 10 s on 4 vCPUs (AMD EPYC).", "The learned potential PET-OMat, screening and relaxations of candidate slabs, 3 runs (at most 128 atoms): from 71 s (1 face) to 7.8 min (15 faces) on 16 vCPUs (AMD EPYC), summing to 11 min.", "r²SCAN+rVV10 relaxation in a fixed cell, 6 runs (6 k-points, cell with vacuum): from 16 s (36 atoms, 4 steps) to 26 s (54 atoms, 5 steps) on 16 vCPUs (AMD EPYC), summing to 2.2 min.", "r²SCAN+rVV10 single point, 7 runs (cell with vacuum): from 8 s (36 atoms, 4 k-points) to 43 s (54 atoms, 9 k-points) on 16 vCPUs, summing to 2.2 min.", "r²SCAN+rVV10 single point, 5 runs: from 11 s (18 atoms, 30 k-points) to 18 s (36 atoms, 2 k-points, cell with vacuum) on 4 vCPUs (AMD EPYC), summing to 73 s.", "r²SCAN+rVV10 single point with band energies, 3 runs (54 atoms, cell with vacuum): from 24 s (6 k-points, bands at 14 k-points) to 54 s (9 k-points, bands at 17 k-points) on 16 vCPUs (AMD EPYC), summing to 1.8 min.", "r²SCAN+rVV10 single point with band energies, 2 runs (18 atoms, bands at 1 k-point): 6 s (12 k-points) and 6 s (18 k-points) on 4 vCPUs (AMD EPYC).", "HSE06 single point with band energies (18 atoms, 12 k-points, bands at 2 k-points): 23 s on 16 vCPUs (Intel Xeon).", "HSE06 single point, 3 runs (36 atoms, cell with vacuum): from 26 s (2 k-points) to 63 s (4 k-points) on 16 vCPUs, summing to 1.9 min.", "Together these used 5.2 vCPU-hours.", "These runs were for 3 cuts of its faces together."]}}